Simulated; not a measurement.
{"material": "amorphous Hf₁O₁.₂₂N₀.₅₂ on GaN", "family": "amorphous insulators on GaN and silicon carbide", "design": {"channel": "GaN", "host": "Hf", "guest": null, "share": 0.4, "nitrogen": 0.3}, "what": "one periodic stack of amorphous Hf₁O₁.₂₂N₀.₅₂ and GaN(0001), with two interfaces", "formula": "Ga120Hf40H18N144O53", "method": "Quenched from the melt with the learned potential PET-MAD, and partly relaxed in r²SCAN with the channel's inner planes held. The barriers use this stack's line-up, HSE06 edges for the channel, and dielectric-dependent PBE0 edges for the vibrating glass. The channel is two mirrored halves, whose backs are capped with hydrogen and face each other across a gap.", "check_against_measurements": {"summary": "Barriers for holes were compared with 18 photoemission values from three groups, mostly of simple oxides on GaN. A change of insulator within one group's values was 0.63 eV off, against 1.03 eV for predicting no change, but among the metal oxides alone it was hardly better than predicting no change. Barriers for electrons failed the same check (1.6 eV off, no better than no change), and oxynitrides, the interface's own dipole and the other properties are unchecked.", "properties": {"barrier for holes": {"bar": "missed, with an error in a change of 0.63 eV, where 0.5 was allowed and predicting no change gives 1.03", "least_change_taken_as_resolved": "0.65 eV"}}, "failed": {"barrier for electrons": "an error in a change of 1.63 eV, against a bar of 0.50 and 1.60 for predicting no change"}}, "caveats": ["The hybrid's gaps of these glasses can miss those of real films by about 2 eV either way. Silica's is 9.9 eV against a measured 8.9 (Afanas'ev and Stesmans, 2000), and MgO's barriers on GaN are 2.3 eV for holes and 0.1 for electrons, against a measured 1.2 and 2.8 (Supardan and colleagues, 2019)."], "caution": "Some of these results are doubtful; see the notes after them.", "against_photoemission": "This very pair wasn't compared. In the check's HfO₂ on GaN, the barrier for holes is 0.31 eV above the median of 2 series of measurements (whose values span 1.3 eV). Nitrogen moves the valence edge, and this design may miss by another amount.", "quench_ps": 13.8, "barriers_ev": {"electrons": 0.996, "holes": 0.162}, "r2scan_gap_at_one_k_point_ev": 1.699, "largest_force_left_ev_angstrom": 0.086, "structure_from_learned_potential": {"lattice_angstrom": [[9.567, 5.524, 0.0], [-9.567, 5.524, 0.0], [0.0, 0.0, 44.495]], "sites_fractional": [["Ga", 0.9974, 0.4959, 0.6316], ["Ga", 0.1637, 0.833, 0.6289], ["Ga", 0.9958, 0.9972, 0.6307], ["Ga", 0.168, 0.3321, 0.6302], ["Ga", 0.3331, 0.6666, 0.6303], ["Ga", 0.3291, 0.162, 0.6305], ["Ga", 0.4987, 0.4967, 0.6292], ["Ga", 0.6568, 0.8233, 0.6302], ["Ga", 0.4973, 0.9967, 0.631], ["Ga", 0.6662, 0.3343, 0.6326], ["Ga", 0.8335, 0.666, 0.6321], ["Ga", 0.8343, 0.1647, 0.6317], ["N", 0.1629, 0.6645, 0.6165], ["N", 0.3317, 0.9985, 0.6162], ["N", 0.1644, 0.1636, 0.6163], ["N", 0.3331, 0.4989, 0.6157], ["N", 0.4977, 0.8331, 0.6154], ["N", 0.4975, 0.3281, 0.6169], ["N", 0.6661, 0.662, 0.6162], ["N", 0.8271, 0.995, 0.6168], ["N", 0.6674, 0.1675, 0.6175], ["N", 0.8317, 0.4978, 0.6169], ["N", 0.997, 0.8316, 0.6159], ["N", 0.9991, 0.3306, 0.6164], ["Ga", 0.166, 0.6659, 0.5724], ["Ga", 0.3335, 0.9999, 0.5721], ["Ga", 0.1665, 0.1662, 0.5722], ["Ga", 0.333, 0.4999, 0.572], ["Ga", 0.5, 0.8336, 0.572], ["Ga", 0.5003, 0.3325, 0.5724], ["Ga", 0.6672, 0.6663, 0.5722], ["Ga", 0.8324, 0.9996, 0.5726], ["Ga", 0.6672, 0.1673, 0.573], ["Ga", 0.8332, 0.4997, 0.5729], ["Ga", 0.999, 0.8327, 0.5721], ["Ga", 0.9995, 0.3329, 0.5724], ["N", 0.0, 0.5, 0.5578], ["N", 0.1667, 0.8333, 0.5578], ["N", 0.0, 0.0, 0.5578], ["N", 0.1667, 0.3333, 0.5578], ["N", 0.3333, 0.6667, 0.5578], ["N", 0.3333, 0.1667, 0.5578], ["N", 0.5, 0.5, 0.5578], ["N", 0.6667, 0.8333, 0.5578], ["N", 0.5, 0.0, 0.5578], ["N", 0.6667, 0.3333, 0.5578], ["N", 0.8333, 0.6667, 0.5578], ["N", 0.8333, 0.1667, 0.5578], ["Ga", 0.0, 0.5, 0.5138], ["Ga", 0.1667, 0.8333, 0.5138], ["Ga", 0.0, 0.0, 0.5138], ["Ga", 0.1667, 0.3333, 0.5138], ["Ga", 0.3333, 0.6667, 0.5138], ["Ga", 0.3333, 0.1667, 0.5138], ["Ga", 0.5, 0.5, 0.5138], ["Ga", 0.6667, 0.8333, 0.5138], ["Ga", 0.5, 0.0, 0.5138], ["Ga", 0.6667, 0.3333, 0.5138], ["Ga", 0.8333, 0.6667, 0.5138], ["Ga", 0.8333, 0.1667, 0.5138], ["N", 0.1667, 0.6667, 0.4995], ["N", 0.3333, 1.0, 0.4995], ["N", 0.1667, 0.1667, 0.4995], ["N", 0.3333, 0.5, 0.4995], ["N", 0.5, 0.8333, 0.4995], ["N", 0.5, 0.3333, 0.4995], ["N", 0.6667, 0.6667, 0.4995], ["N", 0.8333, 1.0, 0.4995], ["N", 0.6667, 0.1667, 0.4995], ["N", 0.8333, 0.5, 0.4995], ["N", 0.0, 0.8333, 0.4995], ["N", 1.0, 0.3333, 0.4995], ["Ga", 0.1667, 0.6667, 0.4555], ["Ga", 0.3333, 1.0, 0.4555], ["Ga", 0.1667, 0.1667, 0.4555], ["Ga", 0.3333, 0.5, 0.4555], ["Ga", 0.5, 0.8333, 0.4555], ["Ga", 0.5, 0.3333, 0.4555], ["Ga", 0.6667, 0.6667, 0.4555], ["Ga", 0.8333, 1.0, 0.4555], ["Ga", 0.6667, 0.1667, 0.4555], ["Ga", 0.8333, 0.5, 0.4555], ["Ga", 0.0, 0.8333, 0.4555], ["Ga", 1.0, 0.3333, 0.4555], ["N", 0.0, 0.5, 0.4411], ["N", 0.1667, 0.8333, 0.4411], ["N", 0.0, 0.0, 0.4411], ["N", 0.1667, 0.3333, 0.4411], ["N", 0.3333, 0.6667, 0.4411], ["N", 0.3333, 0.1667, 0.4411], ["N", 0.5, 0.5, 0.4411], ["N", 0.6667, 0.8333, 0.4411], ["N", 0.5, 0.0, 0.4411], ["N", 0.6667, 0.3333, 0.4411], ["N", 0.8333, 0.6667, 0.4411], ["N", 0.8333, 0.1667, 0.4411], ["Ga", 0.0, 0.5, 0.3971], ["Ga", 0.1667, 0.8333, 0.3971], ["Ga", 0.0, 0.0, 0.3971], ["Ga", 0.1667, 0.3333, 0.3971], ["Ga", 0.3333, 0.6667, 0.3971], ["Ga", 0.3333, 0.1667, 0.3971], ["Ga", 0.5, 0.5, 0.3971], ["Ga", 0.6667, 0.8333, 0.3971], ["Ga", 0.5, 0.0, 0.3971], ["Ga", 0.6667, 0.3333, 0.3971], ["Ga", 0.8333, 0.6667, 0.3971], ["Ga", 0.8333, 0.1667, 0.3971], ["N", 0.1667, 0.6667, 0.3827], ["N", 0.3333, 1.0, 0.3827], ["N", 0.1667, 0.1667, 0.3827], ["N", 0.3333, 0.5, 0.3827], ["N", 0.5, 0.8333, 0.3827], ["N", 0.5, 0.3333, 0.3827], ["N", 0.6667, 0.6667, 0.3827], ["N", 0.8333, 1.0, 0.3827], ["N", 0.6667, 0.1667, 0.3827], ["N", 0.8333, 0.5, 0.3827], ["N", 0.0, 0.8333, 0.3827], ["N", 1.0, 0.3333, 0.3827], ["H", 0.3333, 1.0, 0.3598], ["H", 0.1667, 0.1667, 0.3598], ["H", 0.3333, 0.5, 0.3598], ["H", 0.5, 0.8333, 0.3598], ["H", 0.6667, 0.6667, 0.3598], ["H", 0.6667, 0.1667, 0.3598], ["H", 0.8333, 0.5, 0.3598], ["H", 0.0, 0.8333, 0.3598], ["H", 1.0, 0.3333, 0.3598], ["Ga", 0.0061, 0.5056, 0.0001], ["Ga", 0.1731, 0.8405, 0.9993], ["Ga", 0.0053, 0.0025, 0.0025], ["Ga", 0.1737, 0.3378, 0.0025], ["Ga", 0.3361, 0.667, 0.0008], ["Ga", 0.3392, 0.1698, 0.998], ["Ga", 0.5043, 0.5026, 0.9994], ["Ga", 0.6719, 0.835, 0.0021], ["Ga", 0.5076, 0.007, 0.9995], ["Ga", 0.6712, 0.3382, 0.0016], ["Ga", 0.8386, 0.6724, 0.9995], ["Ga", 0.8408, 0.1745, 0.0042], ["N", 0.1722, 0.673, 0.0138], ["N", 0.3392, 0.0033, 0.014], ["N", 0.1731, 0.1695, 0.0147], ["N", 0.3396, 0.5044, 0.0151], ["N", 0.5031, 0.8362, 0.0139], ["N", 0.5038, 0.3364, 0.0146], ["N", 0.6711, 0.6683, 0.0151], ["N", 0.8375, 0.0032, 0.0152], ["N", 0.671, 0.1716, 0.0154], ["N", 0.8388, 0.5052, 0.0143], ["N", 0.0057, 0.8361, 0.0146], ["N", 0.0091, 0.3427, 0.0159], ["Ga", 0.1673, 0.6678, 0.0582], ["Ga", 0.334, 0.0006, 0.0579], ["Ga", 0.1685, 0.1672, 0.0586], ["Ga", 0.3349, 0.501, 0.0588], ["Ga", 0.5, 0.8338, 0.0583], ["Ga", 0.4999, 0.3335, 0.0582], ["Ga", 0.667, 0.666, 0.0586], ["Ga", 0.8337, 0.9998, 0.0592], ["Ga", 0.6661, 0.167, 0.0591], ["Ga", 0.834, 0.5008, 0.0583], ["Ga", 0.0008, 0.833, 0.0585], ["Ga", 0.0019, 0.3356, 0.0593], ["N", 0.0, 0.5, 0.0728], ["N", 0.1667, 0.8333, 0.0728], ["N", 0.0, 0.0, 0.0728], ["N", 0.1667, 0.3333, 0.0728], ["N", 0.3333, 0.6667, 0.0728], ["N", 0.3333, 0.1667, 0.0728], ["N", 0.5, 0.5, 0.0728], ["N", 0.6667, 0.8333, 0.0728], ["N", 0.5, 0.0, 0.0728], ["N", 0.6667, 0.3333, 0.0728], ["N", 0.8333, 0.6667, 0.0728], ["N", 0.8333, 0.1667, 0.0728], ["Ga", 0.0, 0.5, 0.1167], ["Ga", 0.1667, 0.8333, 0.1167], ["Ga", 0.0, 0.0, 0.1167], ["Ga", 0.1667, 0.3333, 0.1167], ["Ga", 0.3333, 0.6667, 0.1167], ["Ga", 0.3333, 0.1667, 0.1167], ["Ga", 0.5, 0.5, 0.1167], ["Ga", 0.6667, 0.8333, 0.1167], ["Ga", 0.5, 0.0, 0.1167], ["Ga", 0.6667, 0.3333, 0.1167], ["Ga", 0.8333, 0.6667, 0.1167], ["Ga", 0.8333, 0.1667, 0.1167], ["N", 0.1667, 0.6667, 0.1311], ["N", 0.3333, 1.0, 0.1311], ["N", 0.1667, 0.1667, 0.1311], ["N", 0.3333, 0.5, 0.1311], ["N", 0.5, 0.8333, 0.1311], ["N", 0.5, 0.3333, 0.1311], ["N", 0.6667, 0.6667, 0.1311], ["N", 0.8333, 1.0, 0.1311], ["N", 0.6667, 0.1667, 0.1311], ["N", 0.8333, 0.5, 0.1311], ["N", 0.0, 0.8333, 0.1311], ["N", 1.0, 0.3333, 0.1311], ["Ga", 0.1667, 0.6667, 0.1751], ["Ga", 0.3333, 1.0, 0.1751], ["Ga", 0.1667, 0.1667, 0.1751], ["Ga", 0.3333, 0.5, 0.1751], ["Ga", 0.5, 0.8333, 0.1751], ["Ga", 0.5, 0.3333, 0.1751], ["Ga", 0.6667, 0.6667, 0.1751], ["Ga", 0.8333, 1.0, 0.1751], ["Ga", 0.6667, 0.1667, 0.1751], ["Ga", 0.8333, 0.5, 0.1751], ["Ga", 0.0, 0.8333, 0.1751], ["Ga", 1.0, 0.3333, 0.1751], ["N", 0.0, 0.5, 0.1895], ["N", 0.1667, 0.8333, 0.1895], ["N", 0.0, 0.0, 0.1895], ["N", 0.1667, 0.3333, 0.1895], ["N", 0.3333, 0.6667, 0.1895], ["N", 0.3333, 0.1667, 0.1895], ["N", 0.5, 0.5, 0.1895], ["N", 0.6667, 0.8333, 0.1895], ["N", 0.5, 0.0, 0.1895], ["N", 0.6667, 0.3333, 0.1895], ["N", 0.8333, 0.6667, 0.1895], ["N", 0.8333, 0.1667, 0.1895], ["Ga", 0.0, 0.5, 0.2335], ["Ga", 0.1667, 0.8333, 0.2335], ["Ga", 0.0, 0.0, 0.2335], ["Ga", 0.1667, 0.3333, 0.2335], ["Ga", 0.3333, 0.6667, 0.2335], ["Ga", 0.3333, 0.1667, 0.2335], ["Ga", 0.5, 0.5, 0.2335], ["Ga", 0.6667, 0.8333, 0.2335], ["Ga", 0.5, 0.0, 0.2335], ["Ga", 0.6667, 0.3333, 0.2335], ["Ga", 0.8333, 0.6667, 0.2335], ["Ga", 0.8333, 0.1667, 0.2335], ["N", 0.1667, 0.6667, 0.2479], ["N", 0.3333, 1.0, 0.2479], ["N", 0.1667, 0.1667, 0.2479], ["N", 0.3333, 0.5, 0.2479], ["N", 0.5, 0.8333, 0.2479], ["N", 0.5, 0.3333, 0.2479], ["N", 0.6667, 0.6667, 0.2479], ["N", 0.8333, 1.0, 0.2479], ["N", 0.6667, 0.1667, 0.2479], ["N", 0.8333, 0.5, 0.2479], ["N", 0.0, 0.8333, 0.2479], ["N", 1.0, 0.3333, 0.2479], ["H", 0.3333, 1.0, 0.2708], ["H", 0.1667, 0.1667, 0.2708], ["H", 0.3333, 0.5, 0.2708], ["H", 0.5, 0.8333, 0.2708], ["H", 0.6667, 0.6667, 0.2708], ["H", 0.6667, 0.1667, 0.2708], ["H", 0.8333, 0.5, 0.2708], ["H", 0.0, 0.8333, 0.2708], ["H", 1.0, 0.3333, 0.2708], ["N", 0.336, 0.6747, 0.672], ["Hf", 0.839, 0.5189, 0.6987], ["N", 0.5448, 0.1912, 0.9069], ["O", 0.1964, 0.5546, 0.9029], ["O", 0.2794, 0.0672, 0.831], ["O", 0.5081, 0.2824, 0.7862], ["O", 0.1899, 0.2339, 0.8452], ["O", 0.5049, 0.0157, 0.6721], ["N", 0.4117, 0.4097, 0.7288], ["N", 0.2226, 0.511, 0.7233], ["O", 0.5534, 0.6937, 0.7321], ["N", 0.3592, 0.8386, 0.9091], ["O", 0.1512, 0.4605, 0.7832], ["Hf", 0.6678, 0.3151, 0.8711], ["O", 0.7197, 0.6677, 0.8483], ["Hf", 0.0108, 0.8739, 0.9273], ["O", 0.6226, 0.161, 0.8438], ["O", 0.6426, 0.7988, 0.672], ["Hf", 0.4558, 0.7873, 0.87], ["O", 0.317, 0.1551, 0.6743], ["O", 0.4952, 0.6496, 0.9082], ["Hf", 0.0073, 0.1703, 0.9376], ["O", 0.0181, 0.5391, 0.9584], ["O", 0.664, 0.8206, 0.9598], ["Hf", 0.8031, 0.96, 0.6905], ["Hf", 0.0033, 0.173, 0.819], ["Hf", 0.4719, 0.3164, 0.6967], ["O", 0.9031, 0.2658, 0.797], ["O", 0.8447, 0.66, 0.6733], ["N", 0.6831, 0.5104, 0.9025], ["O", 0.6356, 0.0965, 0.7773], ["Hf", 0.1756, 0.6925, 0.9283], ["Hf", 0.9316, 0.6782, 0.764], ["O", 0.5095, 0.1678, 0.7276], ["Hf", 0.3623, 0.271, 0.8128], ["O", 0.8668, 0.2046, 0.9637], ["O", 0.0187, 0.2465, 0.7384], ["Hf", 0.0272, 0.0079, 0.7594], ["O", 0.0385, 0.8749, 0.7894], ["Hf", 0.1338, 0.9879, 0.6958], ["N", 0.8716, 0.0191, 0.7888], ["Hf", 0.9748, 0.4656, 0.8095], ["O", 0.3016, 0.8138, 0.7283], ["Hf", 0.5381, 0.5247, 0.8707], ["O", 0.4175, 0.5991, 0.8524], ["N", 0.6623, 0.3416, 0.6773], ["Hf", 0.5434, 0.9965, 0.8179], ["Hf", 0.5047, 0.3388, 0.933], ["N", 0.3652, 0.1706, 0.9565], ["Hf", 0.318, 0.5761, 0.811], ["O", 0.873, 0.4895, 0.8501], ["Hf", 0.8895, 0.6699, 0.8675], ["O", 0.4867, 0.478, 0.6715], ["O", 0.0089, 0.0077, 0.9602], ["Hf", 0.8156, 0.995, 0.8777], ["O", 0.0123, 0.045, 0.9022], ["O", 0.1842, 0.1328, 0.7308], ["O", 0.8312, 0.1149, 0.9141], ["O", 0.1643, 0.1947, 0.7873], ["Hf", 0.4227, 0.5889, 0.6986], ["O", 0.3318, 0.6611, 0.9573], ["O", 0.1179, 0.3136, 0.9063], ["O", 0.1664, 0.8436, 0.6723], ["Hf", 0.02, 0.3867, 0.8803], ["Hf", 0.3697, 0.0259, 0.9274], ["N", 0.4007, 0.4654, 0.7922], ["Hf", 0.3049, 0.4728, 0.9271], ["O", 0.1987, 0.9874, 0.9027], ["N", 0.5345, 0.0159, 0.9567], ["N", 0.9833, 0.9867, 0.6732], ["O", 0.1187, 0.4744, 0.8411], ["Hf", 0.2066, 0.8631, 0.8142], ["N", 0.5034, 0.5016, 0.957], ["Hf", 0.6746, 0.6713, 0.9344], ["O", 0.1684, 0.3328, 0.6718], ["Hf", 0.8534, 0.5213, 0.9325], ["O", 0.5149, 0.3577, 0.8491], ["N", 0.001, 0.4954, 0.6754], ["N", 0.6447, 0.8968, 0.8394], ["N", 0.0172, 0.6094, 0.7312], ["Hf", 0.5082, 0.8383, 0.937], ["Hf", 0.2294, 0.3501, 0.7512], ["Hf", 0.0324, 0.3426, 0.6962], ["O", 0.3737, 0.968, 0.7856], ["O", 0.3876, 0.3766, 0.9025], ["Hf", 0.7792, 0.8447, 0.8152], ["O", 0.0166, 0.8551, 0.7316], ["Hf", 0.1951, 0.6349, 0.7551], ["O", 0.6441, 0.0082, 0.725], ["Hf", 0.818, 0.1237, 0.7554], ["O", 0.1789, 0.854, 0.9561], ["N", 0.9393, 0.9766, 0.844], ["Hf", 0.4653, 0.982, 0.7454], ["Hf", 0.7121, 0.1879, 0.9329], ["O", 0.7508, 0.7001, 0.7822], ["O", 0.3816, 0.7233, 0.7811], ["N", 0.8402, 0.1605, 0.6767], ["Hf", 0.6732, 0.3276, 0.7606], ["O", 0.7978, 0.2875, 0.7315], ["N", 0.8389, 0.3597, 0.9036], ["Hf", 0.6638, 0.1628, 0.6925], ["O", 0.6212, 0.9109, 0.8985], ["O", 0.9135, 0.1986, 0.8588], ["Hf", 0.5701, 0.5612, 0.7578], ["O", 0.8175, 0.4721, 0.7879], ["O", 0.6922, 0.3477, 0.9584], ["Hf", 0.1787, 0.6831, 0.6909], ["O", 0.176, 0.3383, 0.9607], ["N", 0.8443, 0.6865, 0.9569], ["O", 0.0663, 0.8237, 0.851], ["N", 0.3595, 0.8396, 0.839], ["O", 0.8576, 0.9771, 0.7333], ["N", 0.0891, 0.6673, 0.7929], ["Hf", 0.1348, 0.0423, 0.863], ["N", 0.0039, 0.6864, 0.9074], ["O", 0.8253, 0.8023, 0.9017], ["N", 0.7059, 0.4999, 0.7368]]}, "structure_after_r2scan": {"lattice_angstrom": [[9.567, 5.524, 0.0], [-9.567, 5.524, 0.0], [0.0, 0.0, 44.495]], "sites_fractional": [["Ga", 0.995, 0.4952, 0.6315], ["Ga", 0.1628, 0.8332, 0.6287], ["Ga", 0.9956, 0.997, 0.6304], ["Ga", 0.166, 0.3317, 0.63], ["Ga", 0.332, 0.6661, 0.63], ["Ga", 0.3292, 0.1627, 0.6312], ["Ga", 0.4971, 0.4959, 0.6295], ["Ga", 0.6569, 0.8239, 0.6294], ["Ga", 0.4962, 0.996, 0.6299], ["Ga", 0.6642, 0.3328, 0.6323], ["Ga", 0.8314, 0.6647, 0.6315], ["Ga", 0.8323, 0.1638, 0.6315], ["N", 0.1613, 0.6644, 0.6163], ["N", 0.3304, 0.9989, 0.6159], ["N", 0.1645, 0.1639, 0.6163], ["N", 0.332, 0.4981, 0.6156], ["N", 0.4966, 0.8318, 0.6149], ["N", 0.4961, 0.328, 0.6166], ["N", 0.6643, 0.661, 0.6159], ["N", 0.8274, 0.9953, 0.6163], ["N", 0.6663, 0.1667, 0.6168], ["N", 0.8301, 0.4972, 0.6165], ["N", 0.9957, 0.8308, 0.6157], ["N", 0.9976, 0.3304, 0.6162], ["Ga", 0.1657, 0.666, 0.5724], ["Ga", 0.3333, 0.0003, 0.5722], ["Ga", 0.1666, 0.1664, 0.5725], ["Ga", 0.3332, 0.4998, 0.5721], ["Ga", 0.4997, 0.8334, 0.5718], ["Ga", 0.4998, 0.3323, 0.5726], ["Ga", 0.6669, 0.6659, 0.5722], ["Ga", 0.8325, 0.9998, 0.5725], ["Ga", 0.6673, 0.1674, 0.5729], ["Ga", 0.833, 0.4996, 0.5728], ["Ga", 0.9989, 0.8327, 0.5722], ["Ga", 0.9994, 0.333, 0.5725], ["N", 0.0, 0.5, 0.5578], ["N", 0.1667, 0.8333, 0.5578], ["N", 0.0, 0.0, 0.5578], ["N", 0.1667, 0.3333, 0.5578], ["N", 0.3333, 0.6667, 0.5578], ["N", 0.3333, 0.1667, 0.5578], ["N", 0.5, 0.5, 0.5578], ["N", 0.6667, 0.8333, 0.5578], ["N", 0.5, 0.0, 0.5578], ["N", 0.6667, 0.3333, 0.5578], ["N", 0.8333, 0.6667, 0.5578], ["N", 0.8333, 0.1667, 0.5578], ["Ga", 0.0, 0.5, 0.5138], ["Ga", 0.1667, 0.8333, 0.5138], ["Ga", 0.0, 0.0, 0.5138], ["Ga", 0.1667, 0.3333, 0.5138], ["Ga", 0.3333, 0.6667, 0.5138], ["Ga", 0.3333, 0.1667, 0.5138], ["Ga", 0.5, 0.5, 0.5138], ["Ga", 0.6667, 0.8333, 0.5138], ["Ga", 0.5, 0.0, 0.5138], ["Ga", 0.6667, 0.3333, 0.5138], ["Ga", 0.8333, 0.6667, 0.5138], ["Ga", 0.8333, 0.1667, 0.5138], ["N", 0.1667, 0.6667, 0.4995], ["N", 0.3333, 1.0, 0.4995], ["N", 0.1667, 0.1667, 0.4995], ["N", 0.3333, 0.5, 0.4995], ["N", 0.5, 0.8333, 0.4995], ["N", 0.5, 0.3333, 0.4995], ["N", 0.6667, 0.6667, 0.4995], ["N", 0.8333, 1.0, 0.4995], ["N", 0.6667, 0.1667, 0.4995], ["N", 0.8333, 0.5, 0.4995], ["N", 0.0, 0.8333, 0.4995], ["N", 1.0, 0.3333, 0.4995], ["Ga", 0.1667, 0.6667, 0.4555], ["Ga", 0.3333, 1.0, 0.4555], ["Ga", 0.1667, 0.1667, 0.4555], ["Ga", 0.3333, 0.5, 0.4555], ["Ga", 0.5, 0.8333, 0.4555], ["Ga", 0.5, 0.3333, 0.4555], ["Ga", 0.6667, 0.6667, 0.4555], ["Ga", 0.8333, 1.0, 0.4555], ["Ga", 0.6667, 0.1667, 0.4555], ["Ga", 0.8333, 0.5, 0.4555], ["Ga", 0.0, 0.8333, 0.4555], ["Ga", 1.0, 0.3333, 0.4555], ["N", 0.0, 0.5, 0.4411], ["N", 0.1667, 0.8333, 0.4411], ["N", 0.0, 0.0, 0.4411], ["N", 0.1667, 0.3333, 0.4411], ["N", 0.3333, 0.6667, 0.4411], ["N", 0.3333, 0.1667, 0.4411], ["N", 0.5, 0.5, 0.4411], ["N", 0.6667, 0.8333, 0.4411], ["N", 0.5, 0.0, 0.4411], ["N", 0.6667, 0.3333, 0.4411], ["N", 0.8333, 0.6667, 0.4411], ["N", 0.8333, 0.1667, 0.4411], ["Ga", 0.0, 0.5, 0.3971], ["Ga", 0.1667, 0.8333, 0.3971], ["Ga", 0.0, 0.0, 0.3971], ["Ga", 0.1667, 0.3333, 0.3971], ["Ga", 0.3333, 0.6667, 0.3971], ["Ga", 0.3333, 0.1667, 0.3971], ["Ga", 0.5, 0.5, 0.3971], ["Ga", 0.6667, 0.8333, 0.3971], ["Ga", 0.5, 0.0, 0.3971], ["Ga", 0.6667, 0.3333, 0.3971], ["Ga", 0.8333, 0.6667, 0.3971], ["Ga", 0.8333, 0.1667, 0.3971], ["N", 0.1667, 0.6667, 0.3827], ["N", 0.3333, 1.0, 0.3827], ["N", 0.1667, 0.1667, 0.3827], ["N", 0.3333, 0.5, 0.3827], ["N", 0.5, 0.8333, 0.3827], ["N", 0.5, 0.3333, 0.3827], ["N", 0.6667, 0.6667, 0.3827], ["N", 0.8333, 1.0, 0.3827], ["N", 0.6667, 0.1667, 0.3827], ["N", 0.8333, 0.5, 0.3827], ["N", 0.0, 0.8333, 0.3827], ["N", 1.0, 0.3333, 0.3827], ["H", 0.3333, 1.0, 0.3598], ["H", 0.1667, 0.1667, 0.3598], ["H", 0.3333, 0.5, 0.3598], ["H", 0.5, 0.8333, 0.3598], ["H", 0.6667, 0.6667, 0.3598], ["H", 0.6667, 0.1667, 0.3598], ["H", 0.8333, 0.5, 0.3598], ["H", 0.0, 0.8333, 0.3598], ["H", 1.0, 0.3333, 0.3598], ["Ga", 0.0037, 0.5041, 0.9997], ["Ga", 0.1707, 0.8393, 0.9989], ["Ga", 0.0035, 0.0015, 0.0021], ["Ga", 0.1714, 0.3362, 0.0022], ["Ga", 0.3334, 0.6652, 0.0006], ["Ga", 0.3369, 0.1682, 0.9973], ["Ga", 0.5019, 0.5016, 0.9987], ["Ga", 0.67, 0.8342, 0.0015], ["Ga", 0.5052, 0.0058, 0.9989], ["Ga", 0.6695, 0.3367, 0.0013], ["Ga", 0.8365, 0.6712, 0.9988], ["Ga", 0.8383, 0.1733, 0.0038], ["N", 0.17, 0.6717, 0.0137], ["N", 0.3371, 0.002, 0.0138], ["N", 0.1711, 0.1684, 0.0146], ["N", 0.3373, 0.503, 0.0149], ["N", 0.5012, 0.8348, 0.0136], ["N", 0.5023, 0.3354, 0.0142], ["N", 0.6692, 0.6676, 0.0147], ["N", 0.8357, 0.0022, 0.015], ["N", 0.669, 0.1704, 0.0153], ["N", 0.837, 0.504, 0.0141], ["N", 0.0039, 0.8351, 0.0144], ["N", 0.007, 0.3414, 0.0156], ["Ga", 0.1671, 0.6678, 0.058], ["Ga", 0.3338, 0.0005, 0.0576], ["Ga", 0.1683, 0.167, 0.0584], ["Ga", 0.3346, 0.5008, 0.0586], ["Ga", 0.4999, 0.8338, 0.058], ["Ga", 0.4997, 0.3334, 0.0579], ["Ga", 0.6668, 0.6659, 0.0582], ["Ga", 0.8335, 0.9997, 0.059], ["Ga", 0.6658, 0.1669, 0.0589], ["Ga", 0.8338, 0.5008, 0.0581], ["Ga", 0.0005, 0.8328, 0.0583], ["Ga", 0.0016, 0.3355, 0.0591], ["N", 0.0, 0.5, 0.0728], ["N", 0.1667, 0.8333, 0.0728], ["N", 0.0, 0.0, 0.0728], ["N", 0.1667, 0.3333, 0.0728], ["N", 0.3333, 0.6667, 0.0728], ["N", 0.3333, 0.1667, 0.0728], ["N", 0.5, 0.5, 0.0728], ["N", 0.6667, 0.8333, 0.0728], ["N", 0.5, 0.0, 0.0728], ["N", 0.6667, 0.3333, 0.0728], ["N", 0.8333, 0.6667, 0.0728], ["N", 0.8333, 0.1667, 0.0728], ["Ga", 0.0, 0.5, 0.1167], ["Ga", 0.1667, 0.8333, 0.1167], ["Ga", 0.0, 0.0, 0.1167], ["Ga", 0.1667, 0.3333, 0.1167], ["Ga", 0.3333, 0.6667, 0.1167], ["Ga", 0.3333, 0.1667, 0.1167], ["Ga", 0.5, 0.5, 0.1167], ["Ga", 0.6667, 0.8333, 0.1167], ["Ga", 0.5, 0.0, 0.1167], ["Ga", 0.6667, 0.3333, 0.1167], ["Ga", 0.8333, 0.6667, 0.1167], ["Ga", 0.8333, 0.1667, 0.1167], ["N", 0.1667, 0.6667, 0.1311], ["N", 0.3333, 1.0, 0.1311], ["N", 0.1667, 0.1667, 0.1311], ["N", 0.3333, 0.5, 0.1311], ["N", 0.5, 0.8333, 0.1311], ["N", 0.5, 0.3333, 0.1311], ["N", 0.6667, 0.6667, 0.1311], ["N", 0.8333, 1.0, 0.1311], ["N", 0.6667, 0.1667, 0.1311], ["N", 0.8333, 0.5, 0.1311], ["N", 0.0, 0.8333, 0.1311], ["N", 1.0, 0.3333, 0.1311], ["Ga", 0.1667, 0.6667, 0.1751], ["Ga", 0.3333, 1.0, 0.1751], ["Ga", 0.1667, 0.1667, 0.1751], ["Ga", 0.3333, 0.5, 0.1751], ["Ga", 0.5, 0.8333, 0.1751], ["Ga", 0.5, 0.3333, 0.1751], ["Ga", 0.6667, 0.6667, 0.1751], ["Ga", 0.8333, 1.0, 0.1751], ["Ga", 0.6667, 0.1667, 0.1751], ["Ga", 0.8333, 0.5, 0.1751], ["Ga", 0.0, 0.8333, 0.1751], ["Ga", 1.0, 0.3333, 0.1751], ["N", 0.0, 0.5, 0.1895], ["N", 0.1667, 0.8333, 0.1895], ["N", 0.0, 0.0, 0.1895], ["N", 0.1667, 0.3333, 0.1895], ["N", 0.3333, 0.6667, 0.1895], ["N", 0.3333, 0.1667, 0.1895], ["N", 0.5, 0.5, 0.1895], ["N", 0.6667, 0.8333, 0.1895], ["N", 0.5, 0.0, 0.1895], ["N", 0.6667, 0.3333, 0.1895], ["N", 0.8333, 0.6667, 0.1895], ["N", 0.8333, 0.1667, 0.1895], ["Ga", 0.0, 0.5, 0.2335], ["Ga", 0.1667, 0.8333, 0.2335], ["Ga", 0.0, 0.0, 0.2335], ["Ga", 0.1667, 0.3333, 0.2335], ["Ga", 0.3333, 0.6667, 0.2335], ["Ga", 0.3333, 0.1667, 0.2335], ["Ga", 0.5, 0.5, 0.2335], ["Ga", 0.6667, 0.8333, 0.2335], ["Ga", 0.5, 0.0, 0.2335], ["Ga", 0.6667, 0.3333, 0.2335], ["Ga", 0.8333, 0.6667, 0.2335], ["Ga", 0.8333, 0.1667, 0.2335], ["N", 0.1667, 0.6667, 0.2479], ["N", 0.3333, 1.0, 0.2479], ["N", 0.1667, 0.1667, 0.2479], ["N", 0.3333, 0.5, 0.2479], ["N", 0.5, 0.8333, 0.2479], ["N", 0.5, 0.3333, 0.2479], ["N", 0.6667, 0.6667, 0.2479], ["N", 0.8333, 1.0, 0.2479], ["N", 0.6667, 0.1667, 0.2479], ["N", 0.8333, 0.5, 0.2479], ["N", 0.0, 0.8333, 0.2479], ["N", 1.0, 0.3333, 0.2479], ["H", 0.3333, 1.0, 0.2708], ["H", 0.1667, 0.1667, 0.2708], ["H", 0.3333, 0.5, 0.2708], ["H", 0.5, 0.8333, 0.2708], ["H", 0.6667, 0.6667, 0.2708], ["H", 0.6667, 0.1667, 0.2708], ["H", 0.8333, 0.5, 0.2708], ["H", 0.0, 0.8333, 0.2708], ["H", 1.0, 0.3333, 0.2708], ["N", 0.3275, 0.6688, 0.6714], ["Hf", 0.8293, 0.5129, 0.6987], ["N", 0.5344, 0.1863, 0.9063], ["O", 0.1876, 0.5489, 0.9025], ["O", 0.2667, 0.0607, 0.8306], ["O", 0.4913, 0.2734, 0.785], ["O", 0.1778, 0.2283, 0.8451], ["O", 0.5019, 0.0102, 0.6705], ["N", 0.3944, 0.4053, 0.7282], ["N", 0.2079, 0.5056, 0.7226], ["O", 0.5442, 0.6849, 0.7311], ["N", 0.351, 0.833, 0.9091], ["O", 0.1372, 0.4544, 0.783], ["Hf", 0.6554, 0.312, 0.8707], ["O", 0.7084, 0.6624, 0.8477], ["Hf", 0.004, 0.8688, 0.9274], ["O", 0.609, 0.1591, 0.8427], ["O", 0.6448, 0.8029, 0.6706], ["Hf", 0.4465, 0.7824, 0.8701], ["O", 0.3183, 0.1564, 0.6744], ["O", 0.488, 0.6476, 0.9077], ["Hf", 0.0007, 0.1662, 0.9375], ["O", 0.0104, 0.5319, 0.958], ["O", 0.6589, 0.8191, 0.9593], ["Hf", 0.8023, 0.9588, 0.6904], ["Hf", 0.9921, 0.1694, 0.8187], ["Hf", 0.4735, 0.3196, 0.6987], ["O", 0.8884, 0.2605, 0.7961], ["O", 0.8353, 0.6522, 0.6726], ["N", 0.6748, 0.5065, 0.9018], ["O", 0.622, 0.0894, 0.7771], ["Hf", 0.1674, 0.6857, 0.9282], ["Hf", 0.9276, 0.679, 0.7652], ["O", 0.4962, 0.1568, 0.7266], ["Hf", 0.3512, 0.2654, 0.813], ["O", 0.858, 0.1979, 0.9632], ["O", 0.0065, 0.2387, 0.7381], ["Hf", 0.0187, 0.0048, 0.7589], ["O", 0.0337, 0.8728, 0.7887], ["Hf", 0.1342, 0.9898, 0.6961], ["N", 0.8617, 0.0147, 0.7885], ["Hf", 0.958, 0.459, 0.8097], ["O", 0.2926, 0.8063, 0.7279], ["Hf", 0.5284, 0.522, 0.8704], ["O", 0.4073, 0.5946, 0.8518], ["N", 0.658, 0.335, 0.676], ["Hf", 0.5313, 0.9914, 0.8179], ["Hf", 0.4964, 0.3341, 0.9332], ["N", 0.3553, 0.1652, 0.9558], ["Hf", 0.3038, 0.5677, 0.8112], ["O", 0.8554, 0.4843, 0.849], ["Hf", 0.8764, 0.6636, 0.868], ["O", 0.4801, 0.4737, 0.6714], ["O", 0.0024, 0.0037, 0.96], ["Hf", 0.8066, 0.9918, 0.8776], ["O", 0.0016, 0.0387, 0.9021], ["O", 0.1762, 0.1325, 0.7307], ["O", 0.8312, 0.1228, 0.9125], ["O", 0.1519, 0.1883, 0.7873], ["Hf", 0.4073, 0.577, 0.6989], ["O", 0.3246, 0.6561, 0.9572], ["O", 0.1126, 0.3076, 0.906], ["O", 0.162, 0.842, 0.6717], ["Hf", 0.009, 0.3766, 0.8808], ["Hf", 0.3608, 0.0204, 0.9268], ["N", 0.385, 0.4571, 0.7914], ["Hf", 0.2978, 0.4687, 0.927], ["O", 0.1895, 0.9807, 0.9022], ["N", 0.5273, 0.0129, 0.9562], ["N", 0.9837, 0.9875, 0.6728], ["O", 0.1013, 0.4632, 0.8411], ["Hf", 0.1953, 0.8559, 0.8149], ["N", 0.4957, 0.499, 0.9562], ["Hf", 0.6684, 0.669, 0.934], ["O", 0.1597, 0.3331, 0.6713], ["Hf", 0.8462, 0.5157, 0.9323], ["O", 0.5037, 0.3555, 0.8483], ["N", 0.9936, 0.4928, 0.6751], ["N", 0.6338, 0.8924, 0.8392], ["N", 0.0053, 0.6068, 0.7314], ["Hf", 0.5003, 0.8342, 0.9371], ["Hf", 0.2161, 0.344, 0.7519], ["Hf", 0.0237, 0.3402, 0.6964], ["O", 0.3597, 0.9571, 0.7856], ["O", 0.3811, 0.3737, 0.9024], ["Hf", 0.7681, 0.8403, 0.8147], ["O", 0.0146, 0.8565, 0.7308], ["Hf", 0.1823, 0.6281, 0.7551], ["O", 0.6337, 0.0022, 0.725], ["Hf", 0.8072, 0.1182, 0.7556], ["O", 0.1712, 0.849, 0.9558], ["N", 0.9283, 0.9729, 0.8432], ["Hf", 0.4549, 0.9743, 0.7456], ["Hf", 0.704, 0.1828, 0.9324], ["O", 0.7422, 0.6956, 0.7808], ["O", 0.3704, 0.7146, 0.7811], ["N", 0.8336, 0.1565, 0.6759], ["Hf", 0.6603, 0.318, 0.7606], ["O", 0.7866, 0.2817, 0.7311], ["N", 0.8268, 0.3562, 0.9027], ["Hf", 0.6547, 0.1553, 0.6924], ["O", 0.6145, 0.9117, 0.899], ["O", 0.9007, 0.1926, 0.858], ["Hf", 0.5556, 0.5507, 0.7573], ["O", 0.8067, 0.4697, 0.7859], ["O", 0.6847, 0.3426, 0.9582], ["Hf", 0.1737, 0.6814, 0.6907], ["O", 0.1694, 0.3339, 0.9605], ["N", 0.8376, 0.6834, 0.9562], ["O", 0.0502, 0.8174, 0.8507], ["N", 0.3494, 0.8331, 0.8391], ["O", 0.8479, 0.9715, 0.7334], ["N", 0.0766, 0.6606, 0.7932], ["Hf", 0.1229, 0.0369, 0.8628], ["N", 0.9967, 0.6802, 0.9071], ["O", 0.8184, 0.7956, 0.9012], ["N", 0.6718, 0.4728, 0.7334]]}, "definitions": "The barrier for holes is the channel's valence edge less the insulator's, and that for electrons is the insulator's conduction edge less the channel's. By our own rule, the glass's valence edge passes over one filled level for every 20 anions, which in oxides usually puts it 0.2 to 0.7 eV under the highest, and with nitrogen can put it further. Its conduction edge passes over up to as many empty levels that are spread over fewer than ten atoms.", "notes_on_the_results": {"known_limit": "Against 12 measured cases on GaN and SiC, ten of this method's conduction edges were within about 0.8 eV, as often high as low. MgO's was about 3 eV too low, and that of an oxide of Al and Ti 1.5 eV too high. So a change in the barrier for electrons between insulators was no better than predicting none. "}, "run_times": ["r²SCAN and HSE06 on the channel's crystal (4 atoms): 11 s on 16 vCPUs (Intel Xeon).", "melt, quench and vibrations of the glass with PET-MAD, 6 runs (104 atoms): 945 to 2,884 s each on 4 vCPUs (AMD EPYC, Intel Xeon).", "r²SCAN relaxation of the glass in the DFT code, 6 runs (104 atoms): 218 to 362 s each on 16 vCPUs (AMD EPYC, Intel Xeon).", "levels of the glass in the DFT code, once with HSE06 and twice with dielectric-dependent PBE0, 6 runs (104 atoms): 527 to 971 s each on 16 vCPUs (AMD EPYC, Intel Xeon).", "melt and quench of the insulator on the channel with PET-MAD, 10 runs (285 atoms): 756 to 2,100 s each on 16 vCPUs (AMD EPYC, Intel Xeon).", "r²SCAN relaxation of the stack in the DFT code, 10 runs (375 atoms): 430 to 848 s each on 16 vCPUs (AMD EPYC, Intel Xeon)."]}